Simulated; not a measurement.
{"reaction": "GaCl3(NH3) → GaCl3 + NH3", "what": "Loss of NH3 from amminetrichlorogallium as a neutral molecule, in the gas", "ligands": {"NH3": "ammine"}, "about": "Each species is calculated as one uncharged molecule in vacuum, in its lowest form found, whatever its form in a real solid, liquid or vapour. Molecules are chosen to fill series, and some have never been made.", "series": ["Loss of NH3 from MCl3(NH3) as a neutral molecule, in the gas", "Loss of L from GaCl3L as a neutral molecule, in the gas", "Loss of NH3 from Ga(NH3)Z3 as a neutral molecule, in the gas"], "method": {"program": "The DFT code, in Gaussian basis sets, with all electrons and scalar relativity (X2C).", "structures": "Shapes, conformers and spins were searched with the learned potential OrbMol-v2. The lowest few of each spin were then relaxed in PBE0-D3(BJ), which also gave the harmonic vibrations. That used x2c-TZVPPall on C and H, and the energies' basis on other atoms.", "energies": "Single points on those structures, each with a search for lower electronic states, in x2c-TZVPPall (quadruple zeta from K on) with added diffuse functions, and with no counterpoise correction. Open shells are unrestricted, and so is a singlet where that lowers it. Each species has the spin that is lowest in ωB97M-V, which is the main method. ωB97M(2) is a double hybrid.", "CCSD(T)": "On restricted Hartree–Fock orbitals, in x2c-TZVPPall, plus MP2's change on going to x2c-QZVPPall with added diffuse functions. Hf to Hg instead have cc-pwCVTZ-PP and cc-pwCVQZ-PP, with core potentials. The valence is correlated, with any shells just under it, and the rest is frozen. It isn't extrapolated to a complete basis.", "thermal_terms": "An ideal gas at 1 bar, of rigid rotors with PBE0-D3(BJ)'s unscaled harmonic vibrations. The entropy of modes under about 100 cm⁻¹ is damped by Grimme's formula. Only one conformer counts, so entropies and free energies of floppy molecules are rough. All the methods share these terms, and the spin–orbit shift.", "charges_and_bond_orders": "Intrinsic charges and spin populations come from the DFT code's own form of intrinsic atomic orbitals, and bond orders are Wiberg–Mayer indices in similar orbitals.", "spin_orbit_coupling": "Only degenerate radicals' first-order lowering is counted, from their PBE0 orbitals, or for a free atom from the DFT code's built-in PBE atom."}, "check_against_measurements": "On 25 measured binding enthalpies of neutral ligands (mostly CO on transition metals, and amines and ethers on group 13), ωB97M-V is off by a mean of 13 kJ/mol (12%), and misses the marks that were set beforehand. Its changes between like molecules are 52% off, and 23 of the 27 clear ones have the right sign. The other methods' mean errors are PBE0-D3(BJ) 14% (a miss), r²SCAN-D4 17% (a miss), ωB97M(2) 27% (a miss), CCSD(T) 9.9% on 18. CCSD(T)'s leaves out 2 cases with a free Cu atom or opposed spins, withheld by a rule made after this check showed that such values can be far off.", "check_of_the_search": "Of 139 random reactions that were searched again, with 2.5 times the effort and other random starts, 0 of 263 species and 2 of 32 saddles came out over 4 kJ/mol lower. The largest fall in a barrier was 41 kJ/mol (13%). The reaction enthalpies moved by a mean of 0.1 kJ/mol (0.04%). That leaves out 1 whose repeat hadn't ended.", "products_less_reactants": {"enthalpy_at_298_K_kJ_per_mol": {"ωB97M-V": 126.5, "PBE0-D3(BJ)": 127.7, "r²SCAN-D4": 129.2, "ωB97M(2)": 128.2, "CCSD(T)": 127.3}, "agreement": "The 5 values agree on its sign. They span 3 kJ/mol, or 2% of ωB97M-V's.", "its_parts_kJ_per_mol": {"ωB97M-V electronic energy": 136.1, "spin–orbit shift": 0.0, "PBE0-D3(BJ) zero-point energy": -12.1, "heating to 298 K": 2.4}, "PBE0-D3(BJ)_entropy_at_298_K_J_per_mol_K": 135, "ωB97M-V_Gibbs_energy_at_1_bar_kJ_per_mol": {"298 K": 86, "500 K": 58, "700 K": 30}, "D3(BJ)_dispersion's_part_of_PBE0's_value_kJ_per_mol": 8.9}, "the_broken_bond_in_PBE0-D3(BJ)": {"ligand": "NH3", "distances_Å": {"Ga–N": 2.061}, "bond_order": 0.44, "relaxed_force_constant_N_per_m": 124, "ligand's_intrinsic_charge_e": 0.29, "ligand's_Bader_charge_e": 0.16, "electronic_energy_to_part_the_unrelaxed_fragments_kJ_per_mol": 165, "their_relaxation_afterwards_kJ_per_mol": {"the rest": -27, "the ligand": -1}}, "ceilings_on_the_rate": {"method": "A rough ceiling, as no path was searched: the equilibrium constant, times the rate at which the two products would rejoin if every collision of hard spheres 5 Å across did so, and at most kT/h. A barrier to rejoining, a change of spin or the need to line up makes the real rate lower, perhaps by powers of ten. It's the forward rate alone, in the high-pressure limit, so a small molecule at a reactor's pressure can be far slower, and a surface far faster. The rates aren't checked against measurements, and an error of 10 kJ/mol changes one 8-fold at 300 °C. The methods share their entropies, whose error can be tenfold too, and isn't in the spread.", "200 °C": {"log10_of_the_rate_per_s": {"ωB97M-V": 3.2, "PBE0-D3(BJ)": 3.0, "r²SCAN-D4": 2.9, "ωB97M(2)": 3.0, "CCSD(T)": 3.1}, "spread_across_methods_in_powers_of_ten": 0.3, "in_ωB97M-V": {"set_by": "the products' parting", "ΔH_kJ_per_mol": 125, "log10_of_the_prefactor_of_exp(−ΔH/RT)_per_s": 17.0}}, "300 °C": {"log10_of_the_rate_per_s": {"ωB97M-V": 5.6, "PBE0-D3(BJ)": 5.5, "r²SCAN-D4": 5.4, "ωB97M(2)": 5.5, "CCSD(T)": 5.5}, "spread_across_methods_in_powers_of_ten": 0.2, "in_ωB97M-V": {"set_by": "the products' parting", "ΔH_kJ_per_mol": 124, "log10_of_the_prefactor_of_exp(−ΔH/RT)_per_s": 16.9}}, "400 °C": {"log10_of_the_rate_per_s": {"ωB97M-V": 7.3, "PBE0-D3(BJ)": 7.2, "r²SCAN-D4": 7.1, "ωB97M(2)": 7.2, "CCSD(T)": 7.2}, "spread_across_methods_in_powers_of_ten": 0.2, "in_ωB97M-V": {"set_by": "the products' parting", "ΔH_kJ_per_mol": 123, "log10_of_the_prefactor_of_exp(−ΔH/RT)_per_s": 16.8}}}, "species": [{"species": "GaCl3(NH3)", "name": "amminetrichlorogallium", "formula": "H3Cl3GaN", "spin": "singlet", "starts_relaxed": {"by the learned potential": 32, "by DFT, until clearly higher": 4}, "in_PBE0-D3(BJ)": {"bonds_to_the_centre": [{"ligand": "Cl", "count": 3, "distances_Å": {"Ga–Cl": 2.148}, "bond_order": 0.88, "relaxed_force_constant_N_per_m": 220, "ligand's_intrinsic_charge_e": -0.36}, {"ligand": "NH3", "count": 1, "distances_Å": {"Ga–N": 2.061}, "bond_order": 0.44, "relaxed_force_constant_N_per_m": 124, "ligand's_intrinsic_charge_e": 0.29}], "angles_degrees": {"Cl–Ga–Cl": [117], "Cl–Ga–N": [101]}, "centre's_charge_e": {"intrinsic": 0.8, "Bader": 1.67}, "dipole_moment_D": 6.05, "highest_filled_level_eV": -8.64, "orbital_gap_eV": 7.38, "zero_point_energy_kJ_per_mol": 112.8, "entropy_at_298_K_J_per_mol_K": 382, "strongest_harmonic_infrared_bands_[cm⁻¹,km/mol]": [[420, 155], [671, 91], [1237, 219], [1648, 41], [3608, 108]], "atoms_Å": "Ga 0.000 0.000 0.000; Cl 0.348 -2.032 -0.603; Cl -1.516 0.313 1.488; Cl 0.175 1.502 -1.525; N 1.700 0.369 1.105; H 2.286 -0.459 1.127; H 1.452 0.622 2.056; H 2.225 1.132 0.689"}}, {"species": "GaCl3", "name": "gallium trichloride", "formula": "Cl3Ga", "spin": "singlet", "starts_relaxed": {"by the learned potential": 16, "by DFT, until clearly higher": 3}, "in_PBE0-D3(BJ)": {"bonds_to_the_centre": [{"ligand": "Cl", "count": 3, "distances_Å": {"Ga–Cl": 2.102}, "bond_order": 1.0, "relaxed_force_constant_N_per_m": 270, "ligand's_intrinsic_charge_e": -0.28}], "angles_degrees": {"Cl–Ga–Cl": [120]}, "centre's_charge_e": {"intrinsic": 0.84, "Bader": 1.62}, "dipole_moment_D": 0.01, "highest_filled_level_eV": -9.49, "orbital_gap_eV": 7.36, "zero_point_energy_kJ_per_mol": 10.2, "entropy_at_298_K_J_per_mol_K": 325, "strongest_harmonic_infrared_bands_[cm⁻¹,km/mol]": [[124, 14], [140, 11], [467, 178]], "atoms_Å": "Ga 0.000 0.000 0.000; Cl 0.460 -2.047 0.132; Cl -1.877 0.615 -0.720; Cl 1.421 1.433 0.589"}}, {"species": "NH3", "name": "ammonia", "formula": "H3N", "smiles": "N", "spin": "singlet"}], "run_times": ["search over shapes, conformers and spins, with the learned potential OrbMol-v2, 3 runs (4 to 8 atoms): 11 to 46 s each on 4 vCPUs (AMD EPYC).", "PBE0-D3(BJ) relaxations and vibrations, in the DFT code, 3 runs (4 to 8 atoms): 7 to 448 s each on 4 vCPUs (AMD EPYC).", "single points in four functionals, with PBE0's charges and bond orders, in the DFT code, 3 runs (4 to 8 atoms): 15 to 103 s each on 4 vCPUs (AMD EPYC).", "CCSD(T) in a triple-zeta basis, and MP2 in a quadruple-zeta one, in the DFT code (8 atoms): 29 s on 16 vCPUs (AMD EPYC).", "CCSD(T) in a triple-zeta basis, and MP2 in a quadruple-zeta one, in the DFT code (4 atoms): 9 s on 8 vCPUs (AMD EPYC).", "CCSD(T) in a triple-zeta basis, and MP2 in a quadruple-zeta one, in the DFT code (4 atoms): 3 s on 4 vCPUs (AMD EPYC).", "PBE0-D3(BJ) single points of the two unrelaxed fragments, in the DFT code (4 atoms): 11 s on 4 vCPUs (AMD EPYC)."]}